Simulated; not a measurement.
{"formula": "SrAl4Sb2O12", "space_group": "I4/m", "property": "Seebeck coefficient against doping and temperature", "of": {"carriers": "holes"}, "method": {"name": "Boltzmann equation at a constant relaxation time, on r²SCAN's bands with spin–orbit coupling", "program": "The DFT code and BoltzTraP2 26.3.1", "known_error": "In our only tests with gaps over 1 eV in r²SCAN, on three oxides and TiCoSb, whose gaps reach 2.2 eV, it fell short of all 14 measured coefficients, typically by a third."}, "notes": ["BoltzTraP2 interpolated the bands from 60 k-points that symmetry leaves distinct, and misses further points near the edges by about 1 meV.", "Each mass is that of one parabolic band with as many holes and the same conductivity or Seebeck coefficient.", "The values without an axis are for grains of all orientations side by side.", "While one sign of carrier conducts, the coefficient depends on how the relaxation time changes with energy, and not on its length. The second set of values has scattering in proportion to the density of states, which in doped crystals missed measurements by more, nearly always falling short, and sometimes had the wrong sign.", "The highest power factor is sought among the dopings of 10¹⁷ to 10²¹ per cm³ that give the coefficient the carriers' own sign, and leave the Fermi level within 0.5 eV of the gap.", "Doping only moves the Fermi level in the static crystal's bands, which is crude at 10²¹ per cm³. Phonon drag and polarons are left out, and whether the crystal can be so doped or so heated isn't calculated.", "The remaining notes are on the crystal's structure and ground state.", "The gap in r²SCAN is typically 20 to 30% too narrow, by our tests."], "structure": {"cell": {"a": 9.792, "c": 8.779}, "sites": [["Sr", "4e", 0, 0, 0.224], ["Al", "16i", 0.1489, 0.3334, 0.1658], ["Sb", "8h", 0.1648, 0.6488, 0], ["O", "8h", 0.1489, 0.1981, 0], ["O", "8h", 0.1584, 0.4513, 0], ["O", "16i", 0.0395, 0.6679, 0.174], ["O", "16i", 0.1543, 0.1986, 0.3304]], "relaxed_in": "r²SCAN", "starting_structure": "a guess, made by putting other elements into another crystal's structure, and relaxing or resizing it with learned potentials"}, "values": {"net_doping_per_cm3": [1e+18, 1e+19, 1e+20, 1e+21], "seebeck_coefficient_microvolt_per_K": {"300 K": [572, 375, 188, 51], "600 K": [658, 460, 265, 87], "900 K": [706, 507, 310, 124]}, "seebeck_coefficient_with_scattering_by_density_of_states_microvolt_per_K": {"300 K": [515, 319, 138, 12], "600 K": [602, 404, 210, 35], "900 K": [650, 452, 255, 68]}, "seebeck_coefficient_by_axis_microvolt_per_K": {"a": {"300 K": [570, 373, 186, 50], "600 K": [655, 457, 261, 81], "900 K": [698, 499, 302, 112]}, "c": {"300 K": [576, 379, 193, 52], "600 K": [667, 469, 274, 101], "900 K": [724, 525, 329, 150]}}, "conductivity_over_relaxation_time_1e18_per_ohm_m_s": {"300 K": [0.014, 0.14, 1.4, 11], "600 K": [0.012, 0.12, 1.2, 9.0], "900 K": [0.0095, 0.094, 0.92, 7.2]}, "conductivity_over_relaxation_time_by_axis_1e18_per_ohm_m_s": {"a": {"300 K": [0.016, 0.16, 1.5, 12], "600 K": [0.013, 0.13, 1.3, 9.4], "900 K": [0.0099, 0.099, 0.96, 7.2]}, "c": {"300 K": [0.012, 0.12, 1.2, 10], "600 K": [0.01, 0.1, 1.0, 8.3], "900 K": [0.0086, 0.086, 0.84, 7.0]}}, "fermi_level_below_the_valence_band_top_eV": {"300 K": [-0.11, -0.05, 0.02, 0.17], "600 K": [-0.27, -0.15, -0.03, 0.15], "900 K": [-0.47, -0.29, -0.11, 0.11]}, "conductivity_mass_in_electron_masses": {"300 K": [1.9, 2.0, 2.0, 2.5], "600 K": [2.3, 2.3, 2.4, 3.1], "900 K": [3.0, 3.0, 3.1, 3.9]}, "seebeck_mass_in_electron_masses": {"300 K": [1.8, 1.8, 1.9, 1.7], "600 K": [1.8, 1.8, 1.8, 1.5], "900 K": [1.7, 1.7, 1.7, 1.6]}, "highest_power_factor_over_relaxation_time_1e10_W_per_m_K2_s": {"300 K": 5.3, "600 K": 10, "900 K": 13}, "doping_at_that_power_factor_per_cm3": {"300 K": 2e+20, "600 K": 3e+20, "900 K": 5e+20}, "seebeck_coefficient_at_that_power_factor_microvolt_per_K": {"300 K": 139, "600 K": 170, "900 K": 184}, "gap_of_these_bands_eV": 4.23}, "ground_state": {"method": "r²SCAN", "program": "dft", "energy_above_hull_meV_per_atom": 1, "magnetic_order": "none"}, "notes_on_the_results": {"notes": ["The bands have a gap of 4.23 eV, against a gap of 4.23 eV without spin–orbit coupling.", "Within 0.3 eV of their top, the valence bands have maxima at Γ (one valley)."]}, "run_times": {"this_property": ["r²SCAN+SOC single point with band energies, 3 runs (38 atoms, 3×3×3 k-mesh): from 52 s (bands at 21 k-points) to 60 s (bands at 18 k-points) on 16 vCPUs (Intel Xeon), summing to 2.8 min.", "BoltzTraP2, band interpolation and Boltzmann transport (38 atoms, 21 bands, 60 irreducible k-points): 9 s on 4 vCPUs (Intel Xeon).", "BoltzTraP2, band interpolation and search for valleys (38 atoms, 21 bands, 60 irreducible k-points): 3 s on 4 vCPUs (Intel Xeon).", "Together these used 46 vCPU-minutes."]}}